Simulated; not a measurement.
{"formula": "Ra4CaCl10", "space_group": "I4/m", "property": "relaxed structure and formation energy", "method": {"name": "r²SCAN+rVV10", "program": "dft", "known_error": "On compounds with a large volume per atom in our tests, it missed measured formation enthalpies by 0.06 eV per atom and volumes by 1.7% on average."}, "notes": ["A learned potential took the relaxation's first steps, and DFT finished it. No distortion of lower symmetry was looked for, except any that an order of spins or orbitals brings, so the crystal may be unstable against one.", "The values with spin–orbit coupling rest on a further run, with no atom moved. All the others leave it out.", "The hull is built from a list of measured and predicted phases of these elements, in the same method. Most of those were relaxed by a learned potential and then loosely by DFT, which in a few left the potential's cell as it was.", "A label such as Cl1 counts that element's sites, in the structure's order.", "The formation energy is relative to bcc Ra, fcc Ca and Cl₂ molecules.", "Our list of phases has no other structure of this formula, so none was compared.", "Nearly all the compounds of Ra from which the hull is built are copies of like elements' compounds, so a missing competing phase is likelier than usual.", "Radium has no stable isotope, so this crystal is radioactive.", "The gap of a halide in r²SCAN+rVV10 is typically 25 to 35% too narrow, by our tests."], "structure": {"cell": {"a": 11.563, "c": 7.337}, "sites": [["Ra", "8h", 0.204, 0.3986, 0], ["Ca", "2a", 0, 0, 0], ["Cl", "4d", 0, 0.5, 0.25], ["Cl", "16i", 0.0945, 0.1887, 0.2342]], "relaxed_in": "r²SCAN+rVV10", "before_relaxation": {"source": "a guess, made by putting other elements into another crystal's structure, with its cell estimated from like compounds, by learned potentials and a fit to DFT's volumes", "space_group": "I4/m", "cell": {"a": 11.621, "c": 7.361}, "sites": [["Ra", "8h", 0.2041, 0.398, 0], ["Ca", "2a", 0, 0, 0], ["Cl", "4d", 0, 0.5, 0.25], ["Cl", "16i", 0.0934, 0.189, 0.2344]]}}, "values": {"formation_energy_eV_per_atom": -2.894, "energy_above_hull_meV_per_atom": 44, "cohesive_energy_eV_per_atom": 4.36, "band_gap_eV": 5.57, "gap_is_direct": false, "least_direct_gap_eV": 5.64, "density_g_per_cm3": 4.4, "volume_Å3_per_atom": 32.7, "magnetic_order": "none", "formation_energy_with_spin_orbit_eV_per_atom": -2.891, "band_gap_with_spin_orbit_eV": 5.57, "least_direct_gap_with_spin_orbit_eV": 5.63, "dimensions_of_bonding": 3, "is_polar": false, "nearest_neighbours_Å": {"Ca–Cl": 2.98, "Ra–Cl": 3.2}, "neighbours": {"Ra": "8 Cl at 3.20 to 3.24 Å [RaCl₈ cube]", "Ca": "8 Cl at 2.98 Å [CaCl₈ cube]", "Cl1": "4 Ra at 3.21 Å", "Cl2": "1 Ca at 2.98 Å and 3 Ra (1 at 3.20, 1 at 3.23 and 1 at 3.24 Å)"}, "lowest_mixture_of_other_formulas": [{"formula": "RaCl2", "space_group": "Pnma", "share_of_atoms": 0.8, "formation_energy_eV_per_atom": -2.971, "structure_is_by_analogy": true}, {"formula": "CaCl2", "space_group": "Pbca", "share_of_atoms": 0.2, "formation_energy_eV_per_atom": -2.808, "structure_is_by_analogy": true}], "energy_above_that_mixture_meV_per_atom": 44}, "notes_on_the_results": {"notes": ["Through its 8 Cl, Ra shares edges with 9 Ra and 3 Ca. Through its 8 Cl, Ca shares edges with 12 Ra.", "The CaCl₂ in the mixture lies 10 meV per atom below a measured form, which is in space group Pnnm (COD 1011280).", "The relaxed crystal is itself among the listed phases, one built by analogy with a form of Ba₄CaCl₁₀.", "No moments survive from a start with parallel spins.", "The band gap is indirect, from the zone-boundary point k = (0.5, 0.5, 0) to Γ. The least direct gap lies at Γ. Here k is in the reciprocal axes of the conventional cell."]}, "run_times": {"relaxation_and_ground_state": ["The learned potential PET-MAD, first guess at the structure, which DFT may not use (15 atoms): 10 s on 4 vCPUs (Intel Xeon).", "r²SCAN+rVV10 single point, 2 runs (15 atoms, 3×3×3 k-mesh): 22 s and 46 s (spin-polarised) on 4 vCPUs (AMD EPYC).", "r²SCAN+rVV10 single point (15 atoms, 96 k-points): 15 s on 16 vCPUs (AMD EPYC).", "r²SCAN+rVV10 relaxation (15 atoms, 3×3×3 k-mesh, 4 steps): 34 s on 16 vCPUs (Intel Xeon).", "r²SCAN+rVV10 single point with band energies (15 atoms, 3×3×3 k-mesh, bands at 36 k-points): 11 s on 16 vCPUs (AMD EPYC).", "r²SCAN+rVV10 single point with band energies (15 atoms, 3×3×3 k-mesh, bands at 12 k-points): 22 s on 4 vCPUs (AMD EPYC).", "r²SCAN+rVV10+SOC single point with band energies (15 atoms, 3×3×3 k-mesh, bands at 7 k-points): 38 s on 16 vCPUs (AMD EPYC).", "Together these used 33 vCPU-minutes."]}}